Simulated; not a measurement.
{"formula": "C6H11NO3S", "space_group": "C2", "property": "Bader charges", "method": {"name": "r²SCAN+rVV10, with Bader's analysis of the density", "program": "our DFT code", "known_error": "In our tests on over 100 crystals, our DFT code's and VASP's mean charges of an element differed by 0.01 e in the median, and by about 0.3 e at most, in perchlorates, where our DFT code's match a calculation with all the electrons."}, "notes": ["Sites are numbered by element in the order of the structure's list, and are given only where an element's atoms differ by 0.05 e or more.", "A Bader charge is not an oxidation state: in a salt it's usually smaller, and in an alloy it also counts how the atoms share the space.", "Our own script averages the atoms' charges, and gives any maximum of the density on a bond between two like atoms of a non-metal or metalloid to those atoms.", "The remaining notes are on the crystal's structure and ground state.", "In a crystal of molecules, the gap in r²SCAN+rVV10 was typically 35 to 45% narrower than by G₀W₀ in our tests."], "structure": {"cell": {"a": 9.599, "b": 7.994, "c": 11.291, "beta": 110.42}, "sites": [["C", "4c", 0.0841, 0, 0.1608], ["C", "4c", 0.1154, 0.4439, 0.9201], ["C", "4c", 0.1575, 0.2653, 0.6313], ["C", "4c", 0.1681, 0.918, 0.6429], ["C", "4c", 0.1659, 0.4648, 0.8073], ["C", "4c", 0.2315, 0.3042, 0.7702], ["H", "4c", 0.0161, 0.3658, 0.8924], ["H", "4c", 0.0476, 0.9229, 0.6177], ["H", "4c", 0.0396, 0.2411, 0.6133], ["H", "4c", 0.0709, 0.5115, 0.7278], ["H", "4c", 0.087, 0.5678, 0.9469], ["H", "4c", 0.1661, 0.3738, 0.5751], ["H", "4c", 0.1991, 0.803, 0.6063], ["H", "4c", 0.2038, 0.1862, 0.1149], ["H", "4c", 0.2215, 0.9195, 0.7452], ["H", "4c", 0.1897, 0.9383, 0.9392], ["H", "4c", 0.2246, 0.199, 0.829], ["O", "4c", 0.0416, 0.0592, 0.8721], ["O", "4c", 0.1117, 0.8402, 0.2004], ["O", "4c", 0.2239, 0.3641, 0.0234], ["N", "4c", 0.2089, 0.0781, 0.1651], ["S", "4c", 0.2322, 0.0899, 0.5715]], "relaxed_in": "r²SCAN+rVV10", "starting_structure": "a measured one from the Crystallography Open Database"}, "values": {"mean_charges_e": {"C": 0.55, "H": 0.15, "O": -1.21, "N": -1.31, "S": -0.04}, "charges_of_unlike_sites_e": {"C1": 2.16, "C2": 0.53, "C3": -0.09, "C4": -0.14, "C5": 0.39, "C6": 0.45, "H1": 0.06, "H2": 0.06, "H3": 0.06, "H4": 0.05, "H5": 0.03, "H6": 0.05, "H7": 0.06, "H8": 0.52, "H9": 0.06, "H10": 0.64, "H11": 0.09, "O1": -1.28, "O2": -1.13, "O3": -1.21}, "mean_basin_volumes_Å3": {"C": 7.3, "H": 5.8, "O": 15.9, "N": 13.8, "S": 28.8}}, "ground_state": {"method": "r²SCAN+rVV10", "program": "our DFT code", "energy_above_hull_meV_per_atom": 159, "magnetic_order": "none"}, "notes_on_the_results": {"notes": ["The basins leave out 3% of the cell, where the density is under 0.001 electrons per bohr³."]}, "run_times": {"this_property": ["Our DFT code, r²SCAN+rVV10 single point with Bader charges (44 atoms, 96 k-points): 31 s on 16 vCPUs (AMD EPYC)."]}}